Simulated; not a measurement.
{"series": "A radical breaks one of a surface atom's bonds (the etchant: F; the surface: Si(110), with one F on each top Si atom; the site: 1; the atom's end groups at first: F; the atom that the radical attacks: the reacting one; the kind of bond: one to the solid; the earlier steps' gas: F₂)", "what_changes": "the number of earlier steps on that atom, and where an atom has unlike bonds the one that breaks", "about": "These values are gathered from the members' own records, and the series may have further members that aren't given here. A pair of members is compared in the methods that have both. The methods disagree on it if two put it in opposite orders, each by more than any stated margin, and it's otherwise too close to tell if one is within that margin. Signs are counted likewise. A percentage is null where the mean size is within the margin. Agreement between methods doesn't show that they're right.", "quantities": [{"quantity": "the reaction energy, in eV", "methods_and_checks": [{"for": ["1, (*Si)(*SiF)SiF₂, bond to *Si (a back bond)"], "about": "Plane-wave PAW DFT on slabs in VASP 6.6.1, with no zero-point terms. A learned potential proposed the structures, r²SCAN+rVV10 converged them, and any other method is a single point on those. For five abstractions of H from silanes and germane by H or Br atoms in the gas, whose measured activation energies are 0.03 to 0.22 eV, r²SCAN+rVV10 and HSE06-D3(BJ) gave no barrier, and CCSD(T) on r²SCAN+rVV10's paths was 67% too low, so all missed our mark. The highest step of one atom's removal didn't predict the measured activation energies of eight whole etches of Si and SiO₂, and missed our mark. Three of those, all by halogens or their atoms, had a stage for which no path to a stable product was found, and the other five were off by 0.8 eV on average (about 80%). These checks, and any counts of repeated searches, are from calculations in our DFT code, another code. The quickest 26 of 28 steps that were searched afresh in both codes had the same sort of outcome, though in one a search found only a part of the path. Their r²SCAN+rVV10 barriers and other energies differed by a mean 0.018 eV (under 2%), and by at most 0.05 eV but for two reaction energies (0.13 and 0.28 eV), whose searches probably found different products. The other 2 weren't compared. RPBE has no dispersion term, so can put a state that dispersion binds, as it does a large adsorbed molecule, far too high. The methods' agreement is therefore also counted without it. A value “on a cluster” is a hybrid's on the slab, corrected to the named method on a cluster that is cut from it, and so isn't independent of that hybrid's."}, {"for": ["1, (*Si)(*SiF)SiF₂, bond to *SiF (a chain bond)"], "about": "Plane-wave PAW DFT on slabs in VASP 6.6.1, with no zero-point terms. A learned potential proposed the structures, r²SCAN+rVV10 converged them, and any other method is a single point on those. For five abstractions of H from silanes and germane by H or Br atoms in the gas, whose measured activation energies are 0.03 to 0.22 eV, r²SCAN+rVV10 and HSE06-D3(BJ) gave no barrier, and CCSD(T) on r²SCAN+rVV10's paths was 67% too low, so all missed our mark. The highest step of one atom's removal didn't predict the measured activation energies of eight whole etches of Si and SiO₂, and missed our mark. Three of those, all by halogens or their atoms, had a stage for which no path to a stable product was found, and the other five were off by 0.8 eV on average (about 80%). These checks, and any counts of repeated searches, are from calculations in our DFT code, another code. The quickest 26 of 28 steps that were searched afresh in both codes had the same sort of outcome, though in one a search found only a part of the path. Their r²SCAN+rVV10 barriers and other energies differed by a mean 0.018 eV (under 2%), and by at most 0.05 eV but for two reaction energies (0.13 and 0.28 eV), whose searches probably found different products. The other 2 weren't compared. RPBE has no dispersion term, so can put a state that dispersion binds, as it does a large adsorbed molecule, far too high. The methods' agreement is therefore also counted without it."}], "members": [{"member": "1, (*Si)(*SiF)SiF₂, bond to *Si (a back bond)", "note": "Its own record lists a doubt. Earlier steps pressed their atoms into a tight place, and the value includes the relief of any strain there. It's to the lowest product found. The path's own is -4.21 eV in r²SCAN+rVV10.", "r²SCAN+rVV10": -4.67, "HSE06-D3(BJ)": -4.53, "rev-vdW-DF2": -4.78, "RPBE": -4.78}, {"member": "1, (*Si)(*SiF)SiF₂, bond to *SiF (a chain bond)", "note": "Its own record lists a doubt. Earlier steps pressed their atoms into a tight place, and the value includes the relief of any strain there.", "r²SCAN+rVV10": -3.95, "HSE06-D3(BJ)": -3.73, "rev-vdW-DF2": -3.97, "RPBE": -3.33}], "agreement": {"margin": 0.03, "all methods but RPBE": {"on_each_member's_sign": {"agree": 2, "disagree": 0}, "on_each_pair's_order": {"agree": 1, "disagree": 0}}, "all methods": {"on_each_member's_sign": {"agree": 2, "disagree": 0}, "on_each_pair's_order": {"agree": 1, "disagree": 0}}, "HSE06-D3(BJ) against r²SCAN+rVV10": {"on_each_member's_sign": {"agree": 2, "disagree": 0}, "on_each_pair's_order": {"agree": 1, "disagree": 0}, "mean_difference": 0.18, "mean_absolute_difference_as_percent_of_the_mean_size": 4.2, "mean_absolute_difference_in_changes_between_members_as_percent_of_their_mean_size": 11.1}, "rev-vdW-DF2 against r²SCAN+rVV10": {"on_each_member's_sign": {"agree": 2, "disagree": 0}, "on_each_pair's_order": {"agree": 1, "disagree": 0}, "mean_difference": -0.065, "mean_absolute_difference_as_percent_of_the_mean_size": 1.5, "mean_absolute_difference_in_changes_between_members_as_percent_of_their_mean_size": 12.5}, "RPBE against r²SCAN+rVV10": {"on_each_member's_sign": {"agree": 2, "disagree": 0}, "on_each_pair's_order": {"agree": 1, "disagree": 0}, "mean_difference": 0.255, "mean_absolute_difference_as_percent_of_the_mean_size": 8.5, "mean_absolute_difference_in_changes_between_members_as_percent_of_their_mean_size": 101.4}}}]}